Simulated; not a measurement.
{"step": "Ru(cymene)(tmm)* → Ru(CH2C(CH)CH2)(cymene)* + H*", "covered_by": "tmm*, 3 in the cell, or 1.9 a nm²", "abbreviations": {"tmm": "trimethylenemethane, C4H6", "cymene": "p-cymene, C10H14"}, "face": "Ru(0001)", "about": "Part of a network of reactions for the thermal atomic layer deposition of Ru on itself. The slab was cut from the crystal at rev-vdW-DF2's lattice (a = 2.711, c = 4.276 Å), and is 6.4 Å thick, with its lowest 50% of atoms held. In rev-vdW-DF2's tests of this slab with Cl, CO and an adatom, a finer k-mesh than the energies' moved an energy of adsorption by up to 0.01 eV (0.5%), a wider cell (where the site was the same) by 0.01 eV (0.6%), and more held layers by 0.07 eV (3.3%), where the percentages are of those energies' mean size.", "method": "Plane-wave PAW DFT in our DFT code. rev-vdW-DF2 made the structures and vibrations, from starts that learned potentials proposed, and r²SCAN+rVV10, optB88-vdW and RPBE are single points on those structures. optB88-vdW is close kin to rev-vdW-DF2, so their agreement shows little. RPBE has no dispersion, so it binds large fragments too weakly, to the slab and to each other. A star marks what is adsorbed. Energies are electronic, with no zero-point energy unless they say so. PET-MAD ran with D3 dispersion. The slab is Ru100, with its lowest 50 atoms held, in a cell of 1.59 nm² by 27.5 Å, with a dipole correction. Its k-mesh is 2×2 shifted for structures and 3×3 shifted for energies, which are extrapolated from a Gaussian smearing of 0.2 eV. Each energy had a search for lower electronic states. rev-vdW-DF2's also tested for a magnet, and the other methods have spin only where it found one. In a bond or a structure the slab's atoms are marked (s) and the layer's (l), and z is from the slab's highest atom under the layer alone. Atoms count as bonded within 1.22 times the sum of their covalent radii plus 0.1 Å, and hollows of different stacking aren't told apart. Wavenumbers are with the slab held still, so by the reduced mass the stretch of a bond to one of its atoms is too low, by up to about half where that atom is much the lighter. The layer is held still too, so the stretch of a heavy atom's bond to one of its light atoms can be several times too low. The layer's copies are spectators, and whatever the equation names is added to them. Every structure has that same count, which stay whole on the slab but are arranged anew, and its energy is taken against the layer alone, as its own search arranged it, which needn't be the lowest way. What is added can squeeze the spectators into the rest of a small cell, which can cost more than on a wide face at this coverage. Only a metal atom that is added, bare or in a complex, may bond to spectators, and not if one of its ligands is their like. Any other bond to one counts as another species, and so as another step. Whether such a layer would form, or last at a process's temperature, isn't tested here. Each reactant and product is at its lowest found, in a cell of its own with the whole layer. But Ru(cymene)(tmm)* was sought by landing the free molecule, so a lower form may lie behind a barrier. A path may pass through such a form, and the values still count from the given one.", "the_layer_alone_in_rev-vdW-DF2": {"copies_by_their_bonds": {"C to 1 Ru (×3)": 3}}, "search": "The learned potential PET-MAD began 18 scans and 40 guesses with the bonds half made, tried tops in 160 further arrangements of the spectators, and refined the lowest. DFT tried 2 of its lowest paths, and a lower one may exist. Moves between sites, of the spectators too, are taken to be faster than the step.", "known_errors": ["Against 15 barriers of small molecules on Ru, Rh, Ir and NiAl, derived from measurements (three are those of functionals that match molecular beams, one of them RPBE), the mean absolute error was 0.41 eV (46% of the mean size) in rev-vdW-DF2, 0.50 (55%) in r²SCAN+rVV10, 0.35 (39%) in optB88-vdW and 0.16 (18%) in RPBE. On average rev-vdW-DF2 put the 7 from the gas 0.56 eV (77%) too low, the 5 splittings on the surface 0.29 eV (31%) too low and the 3 recombinations 0.28 eV (22%) too high. In rev-vdW-DF2, 29 differences between them of over 0.2 eV (0.87 on average) were 58% off, and 86% had the right sign. So rev-vdW-DF2 missed our pass mark (0.2 eV and 25%, with differences under 50% off and 85% right in sign). RPBE met it. Trends between faces are barely tested. No measured case had a halogen, a precursor or a large ligand, or was on Mo or a silicide.", "In all 26 whole reactions that were checked against tabulated enthalpies (of metal halides, carbonyls and RuO₄), all four methods put the way from the gaseous precursor to the film too far uphill, by a mean 1.6 to 1.9 eV a molecule (47% to 57% of the mean size). Their spread doesn't show this error, and how it's shared among the steps is unknown.", "That check is of clean faces. Among spectators only two values were checked, water's binding among O on Ru and CO's barrier to burning among O on Rh (with 0.44 of a layer, against the measured 0.5), and the mean absolute error was 0.18 eV (20% of the mean size) in rev-vdW-DF2, 0.33 (37%) in r²SCAN+rVV10, 0.18 (21%) in optB88-vdW and 0.27 (30%) in RPBE. These are too few for a pass.", "A lower arrangement may exist. A fragment that is no step's reactant has seldom had such a start.", "Of 161 random states and tops on covered faces, a search twice as long from another seed found one lower by over 0.1 eV for 29 (18%), by 1.12 eV at most, and only a higher one for 25. It found one for 1 of the 2 that had none.", "In 14 random cases with no spin in the narrower cells, VASP's r²SCAN+rVV10 gave the saddles' heights over their two ends within 0.008 eV of this program's on average (1.0% of their mean size), and 0.04 eV at worst."], "outcome": "The top is a saddle that was converged on DFT's forces, with a negative curvature along its mode. DFT relaxations from its two sides gave the structures before and after it. Those could stop at 0.05 eV/Å, so either may be a shelf and no true minimum.", "top_above_the_reactants_eV": {"covered": {"rev-vdW-DF2": 0.38, "r²SCAN+rVV10": 0.22, "optB88-vdW": 0.67, "RPBE": 1.75, "range": "1.53 eV, 203% of their mean size (0.45 eV without RPBE)"}}, "top_above_the_free_molecule_eV": {"covered": {"rev-vdW-DF2": -0.61, "r²SCAN+rVV10": -0.97, "optB88-vdW": -0.62, "RPBE": 2.39, "range": "3.36 eV, 293% of their mean size (0.36 eV without RPBE)", "signs": "differ, but only by RPBE's"}}, "rates": {"about": "By transition-state theory, at kT/h over the highest in free energy of the top and the two sides, with no tunnelling, diffusion or count of equivalent paths. Where two fragments meet, a constant is per site, and is to be multiplied by both coverages. The adsorbate's atoms vibrate harmonically on a rigid slab, with imaginary modes and those under 50 cm⁻¹ raised to that, which understates the entropy of what is loosely bound. They leave out the layer's own vibrations and the entropy of its arrangements. The products apart have no energy here, so no rise to them is counted.", "°C": [200, 300, 400], "forward": {"rev-vdW-DF2_zero_point_change_to_the_top_eV": -0.25, "rev-vdW-DF2_prefactor_over_the_top_at_300_°C_per_s": "2.9e+11", "log10_rate_constant_per_s": {"rev-vdW-DF2": [10.0, 10.3, 10.5], "r²SCAN+rVV10": [11.7, 11.7, 11.7], "optB88-vdW": [6.9, 7.7, 8.3], "RPBE": [-4.6, -1.8, 0.3], "range": [16.3, 13.5, 11.4], "range_without_RPBE": [4.8, 4.0, 3.4]}}, "from_the_gas": {"about": "Of an ideal gas that is trapped at every collision, and then either leaves or takes this step, on 15 sites a nm². It assumes a free way to where the path begins, which may be a ready hole in the layer, so the real chance may be orders of magnitude lower.", "collisions_per_site_and_s_at_10_Pa": [4700.0, 4300.0, 4000.0], "log10_chance_per_collision_if_the_way_in_is_free": {"rev-vdW-DF2": [0.0, -0.1, -0.5], "r²SCAN+rVV10": [0.0, 0.0, 0.0], "optB88-vdW": [0.0, -0.1, -0.5], "RPBE": [-30.1, -25.9, -22.9], "range": [30.1, 25.9, 22.9], "range_without_RPBE": [0.0, 0.1, 0.5]}}}, "in_rev-vdW-DF2": {"apart": {"Ru(cymene)(tmm)*": "no bond to the slab"}, "along_the_path": {"before": {"eV_against_the_top_on_the_structures_mesh": -0.17, "parting_C2–H3_Å": 1.17, "bonded": "C to 1 Ru (×4)"}, "top": {"eV_against_the_top_on_the_structures_mesh": 0.0, "parting_C2–H3_Å": 1.49, "bonded": "C to 1 Ru (×4)"}, "after": {"eV_against_the_top_on_the_structures_mesh": -0.8, "parting_C2–H3_Å": 2.92, "bonded": "C to 1 Ru (×4); H to 1 Ru"}}, "at_the_top": {"bonds_to_the_slab_Å": {"C2–Ru(s)": [2.14], "C5–Ru(s)": [2.49], "C6–Ru(s)": [2.2], "C9–Ru(s)": [2.2]}, "own_bonds_Å": {"Ru1–C2": 2.13, "Ru1–H3": 1.83, "C2–C5": 1.45, "Ru1–C6": 2.33, "C5–C6": 1.46, "Ru1–H7": 1.93, "C6–H7": 1.15, "C5–C9": 1.44, "Ru1–C16": 2.35, "C12–C16": 1.5, "Ru1–C17": 2.23, "C16–C17": 1.43, "Ru1–C19": 2.22, "C17–C19": 1.42, "Ru1–C21": 2.24, "C19–C21": 1.43, "C21–C22": 1.52, "C22–C24": 1.53, "C22–C28": 1.53, "Ru1–C32": 2.23, "C21–C32": 1.42, "Ru1–C34": 2.27, "C16–C34": 1.41, "C32–C34": 1.43}, "bader_charge_e": -0.27, "bader_charges_e": {"Ru1": 0.55, "C2": -0.32, "C5": -0.05, "C6": -0.29, "C9": -0.15, "C12": 0.04, "C16": -0.05, "C17": -0.09, "C19": -0.08, "C21": -0.06, "C22": 0.08, "C24": 0.02, "C28": 0.03, "C32": -0.1, "C34": -0.08}, "work_function_eV": {"the_layer_alone": 4.32, "with_it": 3.48}, "wavenumbers_cm-1": "959i 45 50 56 76 88 104 114 128 145 184 193 209 224 250 254 289 295 309 317 328 338 350 360 402 417 428 435 458 469 536 550 556 613 614 673 680 687 754 792 794 809 821 842 864 871 877 901 902 906 945 965 967 987 998 1014 1027 1044 1055 1072 1110 1120 1144 1184 1200 1248 1262 1283 1297 1311 1331 1340 1355 1365 1372 1375 1413 1427 1429 1435 1444 1445 1457 1465 1475 1516 2367 2872 2929 2929 2946 2981 2995 2996 3010 3012 3016 3031 3044 3052 3054 3062 3089 3108 3113", "to_the_nearest_spectators_Å": ["H25–H(l) 2.37", "Ru1–H(l) 2.95", "Ru1–H(l) 3.01"]}}, "notes": ["Ru(cymene)(tmm)* is bound differently on the clean face (C to 1 Ru (×3); H to 1 Ru), so the two faces' values are of unlike states.", "The clean face's top is no saddle.", "Where a top lies below the reactants or the products, the barrier is only the rise to the higher of those.", "In RPBE the reactant lies above the free molecule at this structure, so barriers and rates from that state mean little there."], "doubts": ["The barrier to getting through the layer from the gas has no estimate here, and may be what limits this step."], "run_times": ["a search for a fragment's layers with the learned potential PET-MAD (180 atoms): 4,801 s on 16 vCPUs (Intel Xeon).", "anneals by molecular dynamics, and relaxations with a learned potential, and not DFT (130 atoms): 103 s on one shared H100.", "relaxations with a learned potential, and not DFT (130 atoms): 1 s on one shared H100.", "rev-vdW-DF2 relaxation of a slab in our DFT code, 4 runs (130 atoms): 121 to 221 s each on 16 vCPUs (AMD EPYC).", "rev-vdW-DF2 single point on a slab in our DFT code, with a search for lower electronic states, 4 runs (130 to 165 atoms): 147 to 1,310 s each on 16 vCPUs (AMD EPYC, Intel Xeon).", "a search for a fragment's poses with the learned potential PET-MAD (135 atoms): 1,266 s on 16 vCPUs (AMD EPYC).", "a search for a step's saddles with the learned potential PET-MAD, 2 runs (135 to 165 atoms): 4,513 to 5,162 s each on 16 vCPUs (AMD EPYC).", "a search for a fragment's poses among spectators with the learned potential PET-MAD (165 atoms): 619 s on 16 vCPUs (AMD EPYC).", "rev-vdW-DF2 search for a saddle and its ends in our DFT code, with the learned potential PET-MAD choosing the steps (165 atoms): 3,376 s on 16 vCPUs (AMD EPYC).", "r²SCAN+rVV10 single point on a slab in our DFT code, with a search for lower electronic states, 2 runs (130 to 165 atoms): 508 to 849 s each on 16 vCPUs (AMD EPYC, Intel Xeon).", "optB88-vdW single point on a slab in our DFT code, with a search for lower electronic states, 2 runs (130 to 165 atoms): 164 to 178 s each on 16 vCPUs (AMD EPYC, Intel Xeon).", "RPBE single point on a slab in our DFT code, with a search for lower electronic states, 2 runs (130 to 165 atoms): 183 to 193 s each on 16 vCPUs (Intel Xeon).", "rev-vdW-DF2 force constants of an adsorbate by finite differences in our DFT code, 6 runs (165 atoms): 1,447 to 4,469 s each on 16 vCPUs (AMD EPYC, Intel Xeon)."]}